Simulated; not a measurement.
{"formula": "DyMnSi", "space_group": "Pnma", "property": "magnetic moments under pressure", "method": {"name": "r²SCAN, from cells of slightly less and more volume with the shape and atoms relaxed, at 0 K", "program": "our DFT code", "known_error": "In our tests of r²SCAN on three strongly magnetic metals, the net moment's fall with pressure was within 12% of the measured one in two of them, but three times too small in YFe₂, and in 29 crystals whose d ln m/d ln V was 1 or more, another meta-GGA found no magnetic order in half, and typically differed by a factor of two in the rest; none of those tests used our PAW files with 4f in the core."}, "notes": ["r²SCAN can give V, Cr or Mn moments that are too large, or that the real metal lacks, and may then make it far too soft. In one test, on ten metals in which a third or more of the atoms were of those elements and had at least 1 μB, three bulk moduli were 24 to 43% below the measured ones, and the rest within 18%.", "The remaining notes are on the crystal's structure and ground state.", "A real form can lie above another if it is made at high pressure or temperature. DFT can also misrank two forms, as r²SCAN puts rutile above anatase, and hcp Co above bcc.", "Dy is calculated as trivalent, with its 4f electrons held in the core, so their moment and levels are left out. Its PAW file is pslibrary's, regenerated with an added f projector that was set by agreement with VASP.", "A non-collinear magnetic order, of which none was calculated, may be lower.", "r²SCAN can give a metal moments that are too large, or that the real one lacks, and can choose the wrong order.", "r²SCAN's large moments on Mn made several metals' volumes over 5% too large in our tests."], "caution": "The crystal's structure or ground state is in some doubt; see the notes after the results.", "structure": {"cell": {"a": 6.964, "b": 4.121, "c": 7.931}, "sites": [["Dy", "4c", 0.0171, 0.25, 0.1844], ["Mn", "4c", 0.1456, 0.25, 0.5626], ["Si", "4c", 0.2796, 0.25, 0.8865]], "relaxed_in": "r²SCAN", "starting_structure": "a calculated one from the Materials Project"}, "values": {"log_moment_slope_with_log_volume": 0.69, "hydrostatic_bulk_modulus_GPa": 84.8}, "ground_state": {"method": "r²SCAN", "program": "our DFT code", "energy_above_hull_meV_per_atom": 7, "magnetic_order_without_4f_moments": "antiferromagnetic"}, "notes_on_the_results": {"notes": ["With 2% less and more volume (steps of 0.02 in ln V), and the shape and atoms relaxed, in the same magnetic order, the pressure changes by +1.76 and −1.63 GPa, which is a bulk modulus of 84.8 GPa. Each 1% of volume changes a by 0.29%, b by 0.24% and c by 0.47%.", "The integral of the spin density's size, which is 1.44 μB per atom, changes by −1.41% when squeezed and by +1.34% when stretched, so d ln m/d ln V is 0.69.", "The remaining notes are on the crystal's structure and ground state.", "The crystal lies 7 meV per atom above another structure of this formula, one built by analogy with a form of YMnSi, in space group P4/nmm."]}, "run_times": {"this_property": ["Our DFT code, r²SCAN relaxation in a fixed cell, 6 runs (12 atoms, 400 k-points, spin-polarised): from 50 s (1 step) to 1.7 min (4 steps) on 16 vCPUs (AMD EPYC), summing to 8.3 min."]}}